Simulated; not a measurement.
{"formula": "YCuO2", "space_group": "R-3m", "property": "Seebeck coefficient against doping and temperature", "of": {"carriers": "electrons"}, "method": {"name": "Boltzmann equation at a constant relaxation time, on HSE06's bands with spin–orbit coupling, as our own script fitted them to its levels and r²SCAN's", "program": "The DFT code and BoltzTraP2 26.3.1"}, "notes": ["BoltzTraP2 interpolated the bands from 328 k-points that symmetry leaves distinct, and misses further points near the edges by about 3 meV.", "Each mass is that of one parabolic band with as many electrons and the same conductivity or Seebeck coefficient.", "The values without an axis are for grains of all orientations side by side.", "While one sign of carrier conducts, the coefficient depends on how the relaxation time changes with energy, and not on its length. The second set of values has scattering in proportion to the density of states, which in doped crystals missed measurements by more, nearly always falling short, and sometimes had the wrong sign.", "Doping only moves the Fermi level in the static crystal's bands, which is crude at 10²¹ per cm³. Phonon drag and polarons are left out, and whether the crystal can be so doped or so heated isn't calculated.", "The remaining notes are on the crystal's structure and ground state.", "r²SCAN binds monovalent Cu in oxides too weakly against divalent Cu and the metal, by about 0.1 eV for each Cu atom in our test against measurement. So it makes Cu₂O unstable against CuO and Cu, though the real one is stable.", "r²SCAN puts Cu's and Ag's filled d levels too high, so such a compound's gap is typically 0.8 to 1.5 eV too narrow, and can close."], "caution": "Some of these results are doubtful; see the notes after them.", "structure": {"cell": {"a": 3.533, "c": 17}, "sites": [["Y", "3a", 0, 0, 0], ["Cu", "3b", 0, 0, 0.5], ["O", "6c", 0, 0, 0.3936]], "relaxed_in": "r²SCAN", "starting_structure": "a calculated one from the Materials Project"}, "values": {"net_doping_per_cm3": [1e+18, 1e+19, 1e+20, 1e+21], "seebeck_coefficient_microvolt_per_K": {"300 K": [-552, -355, -170, -49], "600 K": [-644, -446, -253, -96], "900 K": [-701, -503, -308, -136]}, "seebeck_coefficient_with_scattering_by_density_of_states_microvolt_per_K": {"300 K": [-500, -305, -128, -22], "600 K": [-590, -392, -201, -47], "900 K": [-640, -442, -247, -74]}, "seebeck_coefficient_by_axis_microvolt_per_K": {"a": {"300 K": [-551, -354, -169, -48], "600 K": [-642, -444, -251, -93], "900 K": [-698, -500, -305, -132]}, "c": {"300 K": [-554, -357, -172, -52], "600 K": [-648, -450, -257, -102], "900 K": [-708, -510, -315, -145]}}, "conductivity_over_relaxation_time_1e18_per_ohm_m_s": {"300 K": [0.041, 0.41, 4.0, 35], "600 K": [0.039, 0.38, 3.8, 34], "900 K": [0.036, 0.36, 3.5, 32]}, "conductivity_over_relaxation_time_by_axis_1e18_per_ohm_m_s": {"a": {"300 K": [0.045, 0.44, 4.3, 37], "600 K": [0.041, 0.41, 4.1, 36], "900 K": [0.038, 0.38, 3.7, 33]}, "c": {"300 K": [0.034, 0.34, 3.4, 31], "600 K": [0.033, 0.33, 3.3, 30], "900 K": [0.031, 0.31, 3.1, 29]}}, "fermi_level_above_the_conduction_band_bottom_eV": {"300 K": [-0.1, -0.04, 0.03, 0.21], "600 K": [-0.26, -0.14, -0.01, 0.2], "900 K": [-0.44, -0.26, -0.08, 0.17]}, "conductivity_mass_in_electron_masses": {"300 K": [0.69, 0.69, 0.7, 0.8], "600 K": [0.73, 0.73, 0.74, 0.83], "900 K": [0.79, 0.79, 0.8, 0.89]}, "seebeck_mass_in_electron_masses": {"300 K": [1.6, 1.6, 1.6, 1.6], "600 K": [1.6, 1.6, 1.6, 1.7], "900 K": [1.7, 1.7, 1.7, 1.8]}, "highest_power_factor_over_relaxation_time_1e10_W_per_m_K2_s": {"300 K": 12, "600 K": 32, "900 K": 59}, "doping_at_that_power_factor_per_cm3": {"300 K": 2e+20, "600 K": 5e+20, "900 K": 1e+21}, "seebeck_coefficient_at_that_power_factor_microvolt_per_K": {"300 K": -138, "600 K": -134, "900 K": -136}, "gap_of_these_bands_eV": 3.9}, "ground_state": {"method": "r²SCAN", "program": "dft", "energy_above_hull_meV_per_atom": 21, "magnetic_order": "none"}, "notes_on_the_results": {"notes": ["The bands are r²SCAN's, corrected by a fit to HSE06's own levels at 84 k-points. Near the edges the fit misses a point that is left out of it by about 11 meV, on average.", "The bands have a gap of 3.90 eV, against a gap of 2.89 eV in r²SCAN with spin–orbit coupling.", "Within 0.3 eV of their bottom, the conduction bands have minima at the zone-boundary point k = (0.5, 0, 0.5) (3 valleys) and at Γ (one valley, 0.27 eV higher). Here k is in the reciprocal axes of the conventional cell. Near the valence band's top the fit misses one of HSE06's own levels by 38 meV. Valleys with a barrier of under 15 meV between them count as one.", "The highest power factor is sought among the dopings of 10¹⁷ to 10²¹ per cm³ that give the coefficient the carriers' own sign, and leave the Fermi level within 0.5 eV of the gap. At 900 K it is still rising at one of those limits."], "on_the_method": {"known_error": "In our only tests with gaps over 1 eV in r²SCAN, on three oxides and TiCoSb, whose gaps reach 2.2 eV, it fell short of all 14 measured coefficients, typically by a third."}}, "run_times": {"this_property": ["r²SCAN+SOC single point with band energies, 4 runs (4 atoms, 196 k-points): from 5 s (bands at 16 k-points) to 10 s (bands at 41 k-points) on 4 vCPUs (AMD EPYC), summing to 32 s.", "r²SCAN+SOC single point with band energies (4 atoms, 196 k-points, bands at 178 k-points): 9 s on 16 vCPUs (AMD EPYC).", "Gaussian-process model of a hybrid's correction to the bands, 4 runs: 1 to 2 s each on 4 vCPUs (Intel Xeon), summing to 7 s.", "HSE06+SOC single point with band energies, 3 runs (4 atoms, 108 k-points, light settings): from 24 s to 29 s (both of those: bands at 20 k-points) on 16 vCPUs (AMD EPYC), summing to 79 s.", "BoltzTraP2, band interpolation and Boltzmann transport (4 atoms, 4 bands, 328 irreducible k-points): 9 s on 4 vCPUs (Intel Xeon).", "BoltzTraP2, band interpolation and search for valleys (4 atoms, 4 bands, 328 irreducible k-points): 5 s on 4 vCPUs (Intel Xeon).", "Together these used 27 vCPU-minutes."]}}